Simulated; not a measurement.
{"formula": "Ca2Bi", "space_group": "I4/mmm", "property": "relaxed structure and formation energy", "method": {"name": "r²SCAN+rVV10", "program": "dft", "known_error": "On compounds with a large volume per atom in our tests, it missed measured formation enthalpies by 0.06 eV per atom and volumes by 1.7% on average."}, "notes": ["A learned potential took the relaxation's first steps, and DFT finished it. No distortion of lower symmetry was looked for, except any that an order of spins or orbitals brings, so the crystal may be unstable against one.", "The values with spin–orbit coupling rest on a further run, with no atom moved. All the others leave it out. In our tests on four compounds of Pb, formation energies lay 0.12 eV per atom below measured enthalpies on average without the coupling, and 0.03 below with it.", "The hull is built from a list of measured and predicted phases of these elements, in the same method. Most of those were relaxed by a learned potential and then loosely by DFT, which in a few left the potential's cell as it was.", "Without spin–orbit coupling, which lowers free atoms of Tl, Pb, Bi and Po, the cohesive energy is too high.", "A label such as Ca1 counts that element's sites, in the structure's order.", "The formation energy is relative to fcc Ca and rhombohedral Bi.", "Our list of phases has no other structure of this formula, so none was compared.", "Its two gaps alone don't show whether spin–orbit coupling has inverted the bands.", "Without spin–orbit coupling, the gap in r²SCAN+rVV10 of a compound of Pb, Bi or Po can be far wider than the real one, as it is in PbTe and Bi₂Te₃."], "caution": "Some of these results are doubtful; see the notes after them.", "structure": {"cell": {"a": 4.813, "c": 16.887}, "sites": [["Ca", "4c", 0, 0.5, 0], ["Ca", "4e", 0, 0, 0.174], ["Bi", "4e", 0, 0, 0.3635]], "relaxed_in": "r²SCAN+rVV10", "before_relaxation": {"source": "a calculated one from the Materials Project", "space_group": "I4/mmm", "cell": {"a": 4.851, "c": 17.015}, "sites": [["Ca", "4c", 0, 0.5, 0], ["Ca", "4e", 0, 0, 0.1742], ["Bi", "4e", 0, 0, 0.3637]]}}, "values": {"formation_energy_eV_per_atom": -0.938, "energy_above_hull_meV_per_atom": 0, "cohesive_energy_eV_per_atom": 3.26, "band_gap_eV": 0.13, "gap_is_direct": false, "least_direct_gap_eV": 0.27, "density_g_per_cm3": 4.91, "volume_Å3_per_atom": 32.6, "magnetic_order": "none", "formation_energy_with_spin_orbit_eV_per_atom": -0.912, "band_gap_with_spin_orbit_eV": 0.13, "least_direct_gap_with_spin_orbit_eV": 0.28, "dimensions_of_bonding": 3, "is_polar": false, "nearest_neighbours_Å": {"Ca–Bi": 3.2}, "neighbours": {"Ca1": "4 Bi at 3.33 Å and 8 Ca (4 at 3.40 and 4 at 3.80 Å)", "Ca2": "5 Bi (1 at 3.20 and 4 at 3.46 Å) and 4 Ca at 3.80 Å", "Bi": "9 Ca (1 at 3.20, 4 at 3.33 and 4 at 3.46 Å)"}, "lowest_mixture_of_other_formulas": [{"formula": "Ca5Bi3", "space_group": "Pnma", "share_of_atoms": 0.889, "formation_energy_eV_per_atom": -1.048, "structure_is_from": "the Materials Project"}, {"formula": "Ca", "share_of_atoms": 0.111}], "energy_above_that_mixture_meV_per_atom": -6}, "measured": ["Measured: volume 30.71 Å³/atom (diffraction)."], "notes_on_the_results": {"notes": ["With a gap as narrow as this crystal's, r²SCAN+rVV10 can put the wrong valley lowest, as it does in Ge.", "The relaxed crystal is itself among the listed phases, one from the Materials Project, and the Materials Project or the COD lists a sample in its space group.", "No moments survive from a start with parallel spins.", "The band gap is indirect, from a point near k = (0.34, 0.34, 1) to the zone-boundary point k = (0.5, 0.5, 0.5). The least direct gap lies at the zone-boundary point k = (0.5, 0.5, 0.5). Here k is in the reciprocal axes of the conventional cell."]}, "run_times": {"relaxation_and_ground_state": ["r²SCAN+rVV10 single point, 5 runs (6 atoms): from 5 s (75 k-points, light settings) to 12 s (243 k-points) on 4 vCPUs, summing to 44 s.", "r²SCAN+rVV10 relaxation (6 atoms, 100 k-points, 4 steps): 37 s on 4 vCPUs (Intel Xeon).", "r²SCAN+rVV10 single point with band energies, 2 runs (6 atoms, 147 k-points): 14 s (bands at 10 k-points) and 16 s (bands at 67 k-points) on 4 vCPUs (Intel Xeon).", "r²SCAN+rVV10+SOC single point with band energies, 2 runs (6 atoms, 75 k-points): 17 s (bands at 10 k-points) and 42 s (with a search for the band edges) on 16 vCPUs.", "Together these used 23 vCPU-minutes."]}}